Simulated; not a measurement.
{"formula": "Ba2RhIrGe2", "space_group": "P-4m2", "property": "orbital make-up of the electronic states", "method": {"name": "r²SCAN+rVV10, with Löwdin's projections of the states", "program": "our DFT code", "known_error": "In our tests on 61 crystals, our DFT code and VASP agreed within 0.05 eV on a centre and 1 point on a share nine times in ten, but another choice of orbitals often changes a share by 10 to 60% of itself, and typically moves a centre by 0.1 eV, or by 0.3 for an early metal's d and 0.7 for a metal's p."}, "notes": ["Our DFT code projects the states on free atoms' orbitals, made orthogonal by Löwdin's method, and our own script averages over energy, so counts and shares are approximate.", "A shell's centre is the mean energy of the middle 80% of its filled states, over all its element's atoms, and its marks are the means around their 10% and 90% points. Its count includes its share of the bonds, so a formally empty shell has one too.", "Energies are from the Fermi level, and states are counted down to −12 eV, or −17 for Ba 5p, Ge 4s and Ge 4p. A shell may have gaps between its marks, so its centre is a mean and needn't be a level. Weight in a distant band can pull a mark far out, and the centre too.", "Densities of states are of both spins, and are converged to about 5%, except beside narrow peaks and in dips. Those at the Fermi level are averaged over about 0.1 eV, so beside a steep edge they take in its tail.", "The rest of the states lies in shells that aren't named, such as most elements' outer s, or in no orbital, as between the atoms. Most metals' empty p shells aren't projected on, so their neighbours' counts and shares take in part of that weight.", "The empty d shell of Ba is projected on for the shares, and not for the counts.", "The d shell of Ba is wide enough to take in part of the neighbours' states, so its weight at the Fermi level can be too high.", "These states are calculated without spin–orbit coupling, which would split Ba 5p and Ir 5d."], "caution": "The crystal's structure or ground state is in some doubt; see the notes after the results.", "structure": {"cell": {"a": 4.189, "c": 9.647}, "sites": [["Ba", "2g", 0, 0.5, 0.2934], ["Rh", "1a", 0, 0, 0], ["Ir", "1b", 0.5, 0.5, 0], ["Ge", "2g", 0, 0.5, 0.8669]], "relaxed_in": "r²SCAN+rVV10", "starting_structure": "a calculated one from the Open Quantum Materials Database"}, "values": {"filled_shells": {"Ba 5p": {"electrons_per_atom": 6.0, "centre_eV": -14.13, "lower_mark_eV": -14.4, "upper_mark_eV": -13.7}, "Rh 4d": {"electrons_per_atom": 8.4, "centre_eV": -2.86, "lower_mark_eV": -5.0, "upper_mark_eV": -1.4}, "Ir 5d": {"electrons_per_atom": 8.2, "centre_eV": -3.08, "lower_mark_eV": -5.3, "upper_mark_eV": -1.3}, "Ge 4s": {"electrons_per_atom": 1.6, "centre_eV": -8.88, "lower_mark_eV": -10.3, "upper_mark_eV": -3.0}, "Ge 4p": {"electrons_per_atom": 3.2, "centre_eV": -3.21, "lower_mark_eV": -6.0, "upper_mark_eV": -0.9}}, "states_at_the_fermi_level_per_eV_per_atom": 0.44, "mean_states_per_eV_per_atom_in_ranges_from_the_fermi_level": {"−1.5 to 0 eV": 0.51, "−0.3 to 0 eV": 0.34, "0 to 0.3 eV": 0.52, "0 to 1.5 eV": 0.68}, "shares_at_the_fermi_level_percent": {"Ba 5d": 49, "Ge 4p": 15, "Ir 5d": 10, "Rh 4d": 9, "Ge 4s": 2, "the rest": 16}, "states_at_the_fermi_level_per_eV_per_atom_of_its_element": {"Ba 5d": 0.64, "Rh 4d": 0.23, "Ir 5d": 0.26, "Ge 4s": 0.027, "Ge 4p": 0.19}}, "ground_state": {"method": "r²SCAN+rVV10", "program": "our DFT code", "energy_above_hull_meV_per_atom": 0, "magnetic_order": "ferromagnetic", "kind_of_order_is_decided_in_this_method": false}, "notes_on_the_results": {"notes": ["Within 1.5 eV of the Fermi level the density of states, per eV and atom and averaged over about 0.1 eV, is highest (1.26) at the lower end of that range. Within 1.5 eV of the Fermi level it is lowest (0.28) at −0.85 eV.", "The remaining notes are on the crystal's structure and ground state.", "The magnetic order is undecided, since a rougher run with opposed spins, which are slight within the atomic spheres, ended near or below parallel spins and wasn't followed up. DFT often gives a metal weak moments that the real one lacks, so this one's may not be real.", "The moments vanish in a run with spin–orbit coupling, so the magnetic order that is given may exist only without it."]}, "run_times": {"this_property": ["Our DFT code, r²SCAN+rVV10 single point with density of states, 4 runs (6 atoms, 324 k-points, 1,792-point k-mesh for the density of states, spin-polarised): 54 to 61 s each on 16 vCPUs (AMD EPYC), summing to 3.8 min.", "Of these, the runs added for the analysis of the shells (methods run: r²SCAN+rVV10) used 30 vCPU-minutes.", "Of these, the runs added for the analysis of the Fermi level (methods run: r²SCAN+rVV10) used 31 vCPU-minutes.", "A calculation may also rest on runs that weren't added for it."]}}